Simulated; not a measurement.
{"formula": "La10S19", "space_group": "P4_2/n", "property": "electric field gradients and quadrupole couplings", "method": {"name": "r²SCAN", "program": "dft", "known_error": "In our tests on 74 crystals, 83 quadrupole couplings of various elements lay typically 10% from the measured ones, and within 25% four times in five, though small ones can be far off."}, "notes": ["The gradients are for atoms at rest. Vzz is the tensor's principal value of largest size. A coupling is the size of eQVzz/h, for the isotope's tabulated quadrupole moment Q (Stone, IAEA, INDC(NDS)-0833, 2021). A site's number counts its element's sites in the structure's order."], "structure": {"origin_choice": 2, "cell": {"a": 9.164, "c": 16.39}, "sites": [["La", "4e", 0.75, 0.25, 0.113], ["La", "8g", 0.041, 0.1519, 0.3769], ["La", "8g", 0.0562, 0.1465, 0.8986], ["S", "2a", 0.25, 0.25, 0.25], ["S", "4e", 0.75, 0.25, 0.4329], ["S", "8g", 0.0299, 0.6998, 0.2511], ["S", "8g", 0.0485, 0.1509, 0.0754], ["S", "8g", 0.0537, 0.148, 0.5619], ["S", "8g", 0.0822, 0.6098, 0.75]], "relaxed_in": "r²SCAN", "starting_structure": "a calculated one from the Materials Project"}, "values": {"sites": {"La1": {"Vzz_1e21_V_per_m2": 3.6, "asymmetry": 0.09, "Vzz_axis": "at right angles to c", "isotope": "139La", "quadrupole_coupling_size_MHz": 17.9, "highest_NQR_line_MHz": 3.84}, "La2": {"Vzz_1e21_V_per_m2": -6.92, "asymmetry": 0.52, "Vzz_axis": "towards a neighbouring S", "isotope": "139La", "quadrupole_coupling_size_MHz": 34.5, "highest_NQR_line_MHz": 7.19}, "La3": {"Vzz_1e21_V_per_m2": 7.73, "asymmetry": 0.72, "Vzz_axis": "at 53° to its shortest bond (to S)", "isotope": "139La", "quadrupole_coupling_size_MHz": 38.5, "highest_NQR_line_MHz": 7.8}, "S1": {"Vzz_1e21_V_per_m2": -0.82, "asymmetry": 0.0, "isotope": "33S", "quadrupole_coupling_size_MHz": 1.38, "highest_NQR_line_MHz": 0.689}, "S2": {"Vzz_1e21_V_per_m2": -2.6, "asymmetry": 0.24, "isotope": "33S", "quadrupole_coupling_size_MHz": 4.37, "highest_NQR_line_MHz": 2.2}, "S3": {"Vzz_1e21_V_per_m2": 26.2, "asymmetry": 0.24, "isotope": "33S", "quadrupole_coupling_size_MHz": 43.9, "highest_NQR_line_MHz": 22.2}, "S4": {"Vzz_1e21_V_per_m2": -3.06, "asymmetry": 0.09, "isotope": "33S", "quadrupole_coupling_size_MHz": 5.13, "highest_NQR_line_MHz": 2.57}, "S5": {"Vzz_1e21_V_per_m2": -2.22, "asymmetry": 0.13, "isotope": "33S", "quadrupole_coupling_size_MHz": 3.73, "highest_NQR_line_MHz": 1.87}, "S6": {"Vzz_1e21_V_per_m2": 22.6, "asymmetry": 0.16, "isotope": "33S", "quadrupole_coupling_size_MHz": 37.9, "highest_NQR_line_MHz": 19.0}}}, "ground_state": {"method": "r²SCAN", "program": "dft", "energy_above_hull_meV_per_atom": 0, "magnetic_order": "none"}, "notes_on_the_results": {"notes": ["The remaining notes are on the crystal's structure and ground state.", "At its size, the gap in r²SCAN is typically 20 to 40% too narrow, by our tests, and can be under half the real one."]}, "run_times": {"this_property": ["r²SCAN single point with electric field gradients (58 atoms, 36 k-points): 28 s on 16 vCPUs (AMD EPYC)."]}}